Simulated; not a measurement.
{"formula": "FeSb2S4", "space_group": "Pnma", "property": "dielectric response", "method": {"name": "r²SCAN finite displacements for the vibrations and the Born charges, by forces and Berry phases, and HSE06 perturbation theory for the electronic permittivity, at 0 K, in its magnetic order and averaged over that order's domains", "program": "dft", "known_error": "In our tests of this method on magnetic insulators in which HSE06 gave a value, most of them with a U, the electronic permittivity was typically 5% from the measured one (12 crystals, whose mean errors reached 10%), and the static one typically 7% (15, many measured at room temperature, whose mean errors reached 21%)."}, "notes": ["Perturbation theory here doesn't take r²SCAN with spin, so the electronic permittivity is HSE06's, on the same structure.", "The indices and the reflectance, at normal incidence, hold well below the gap and above the vibrations, and the polarisability is by Clausius and Mossotti's relation. A single permittivity is a mean over directions, and the single index and the reflectance follow from the mean electronic permittivity. The principal indices are listed lowest first, and the birefringence is their spread.", "Tensors have x along a and y in the plane of a and b, and a Born tensor is that of the atom at its site's listed position, with a row for each direction of the field. An element's sites are numbered in the structure's order.", "The listed frequencies are harmonic, at Γ and transverse, with each degenerate set given once. Stability away from Γ wasn't calculated.", "The values leave out spin–orbit coupling.", "The remaining notes are on the crystal's structure and ground state.", "r²SCAN can choose the wrong magnetic order, or give one to a crystal that really has none."], "caution": "Some of these results are doubtful; see the notes after them.", "values": {"static_permittivity": 29.9, "electronic_permittivity": 9.58, "ionic_permittivity": 20.3, "refractive_index": 3.09, "principal_refractive_indices": [2.774, 3.141, 3.343], "birefringence": 0.57, "reflectance_below_the_gap": 0.262, "electronic_polarisability_Å3_per_formula_unit": 27.7, "static_permittivity_tensor": [[24.6, 0, 0], [0, 52.9, 0], [0, 0, 12.2]], "electronic_permittivity_tensor": [[9.86, 0, 0], [0, 11.2, 0], [0, 0, 7.69]], "born_charges_e": [{"site": "Fe", "mean": 2.25, "tensor": [[1.98, 0, 0.43], [0, 2.75, 0], [0.79, 0, 2.01]]}, {"site": "Sb1", "mean": 3.19, "tensor": [[3.97, 0, 0.52], [0, 3.68, 0], [0.09, 0, 1.91]]}, {"site": "Sb2", "mean": 4.19, "tensor": [[3.91, 0, 0.47], [0, 6.17, 0], [-0.78, 0, 2.5]]}, {"site": "S1", "mean": -1.6, "tensor": [[-1.38, 0, 0.25], [0, -2.52, 0], [0.04, 0, -0.9]]}, {"site": "S2", "mean": -2.27, "tensor": [[-2.71, 0, -0.58], [0, -2.24, 0], [0.01, 0, -1.86]]}, {"site": "S3", "mean": -3.07, "tensor": [[-3.04, 0, -0.55], [0, -4.27, 0], [-0.94, 0, -1.9]]}, {"site": "S4", "mean": -2.69, "tensor": [[-2.73, 0, -0.39], [0, -3.58, 0], [0.86, 0, -1.76]]}], "infrared_active_frequencies_cm-1": [41, 48, 56, 58, 66, 82, 92, 96, 108, 113, 113, 133, 139, 139, 147, 181, 193, 195, 207, 221, 230, 241, 245, 260, 262, 263, 309, 322, 326, 330, 338, 351], "permittivity_that_each_adds": [0.1, 0.5, 0.1, 0.62, 0.1, 0.0, 6.11, 0.14, 6.08, 0.0, 1.65, 0.59, 0.08, 0.15, 0.02, 0.38, 0.94, 0.49, 0.42, 0.03, 0.33, 0.16, 0.01, 0.08, 0.33, 0.46, 0.21, 0.17, 0.0, 0.0, 0.02, 0.03], "other_optical_frequencies_cm-1": [40, 41, 41, 47, 50, 51, 56, 61, 64, 75, 78, 88, 92, 93, 94, 95, 95, 103, 115, 120, 123, 132, 141, 149, 177, 180, 183, 187, 193, 196, 197, 224, 224, 226, 228, 229, 246, 251, 262, 262, 264, 281, 286, 304, 308, 317, 333, 343, 349], "highest_polar_longitudinal_frequency_cm-1": 354}, "structure": {"cell": {"a": 11.589, "b": 3.753, "c": 14.387}, "sites": [["Fe", "4c", 0.1818, 0.25, 0.1656], ["Sb", "4c", 0.0386, 0.25, 0.6183], ["Sb", "4c", 0.3576, 0.25, 0.4392], ["S", "4c", 0.0737, 0.25, 0.3077], ["S", "4c", 0.201, 0.25, 0.7257], ["S", "4c", 0.2711, 0.25, 0.0081], ["S", "4c", 0.4506, 0.25, 0.5951]], "relaxed_in": "r²SCAN", "starting_structure": "a measured one from the Crystallography Open Database"}, "ground_state": {"method": "r²SCAN", "program": "dft", "energy_above_hull_meV_per_atom": 37, "magnetic_order": "antiferromagnetic"}, "notes_on_the_results": {"notes": ["Of the 20.3 that the ions add to the mean permittivity, 6.11 comes from the vibration at 92 cm⁻¹ (kinetic energy 35% Sb, 34% S and 31% Fe), 6.08 from that at 108 cm⁻¹ (64% S and 31% Fe) and 1.65 from that at 113 cm⁻¹ (80% S and 19% Sb). The lowest vibration that adds 0.1 or more is at 41 cm⁻¹ (61% Sb and 31% S), and adds 0.10. The polar vibrations' mean frequency, weighted by what each adds and taken over inverse squares, is 100 cm⁻¹.", "The lowest optical vibration's kinetic energy is 61% Sb, 24% S and 14% Fe, and the highest one's 87% S and 13% Sb.", "Where the gap without exact exchange is narrow or closed, as it is here, HSE06's electronic permittivity can be far off.", "The structure's symmetry forbids piezoelectricity.", "A comparison in PBEsol, with a U of 3.5 eV on Fe, on the crystal relaxed again, gave no result. One of its runs stopped before its end. That relaxation, and any run in PBEsol with phonons or Berry phases, count in this record's times, but not in its values.", "The remaining notes are on the crystal's structure and ground state.", "Without a U, the gap in r²SCAN of a compound with moments on an open d shell can be several times too narrow."]}, "run_times": {"this_property": ["r²SCAN finite-difference Γ-point phonons with their ground state (56 atoms, 36 k-points, spin-polarised): 9.4 h on 16 vCPUs (AMD EPYC).", "r²SCAN single point with Berry-phase polarisation, 43 runs (56 atoms, 60 k-points, spin-polarised): 81 s to 8.2 min each on 16 vCPUs, summing to 4.0 h.", "HSE06 single point (56 atoms, 12 k-points, spin-polarised): 5.1 min on 16 vCPUs (AMD EPYC).", "HSE06 DFPT permittivity and Born charges with their ground state (56 atoms, 12 k-points, further k-points of its own for the field's response, spin-polarised): 68 min on 32 vCPUs (AMD EPYC).", "PBEsol+U single point, 3 runs (56 atoms, spin-polarised): from 21 s (12 k-points) to 52 s (45 k-points) on 16 vCPUs (AMD EPYC), summing to 98 s.", "PBEsol+U search for the lowest filling of the orbitals (56 atoms, 4 k-points, spin-polarised, light settings): 1.9 min on 16 vCPUs (AMD EPYC).", "PBEsol+U relaxation (56 atoms, 12 k-points, spin-polarised, 10 steps): 85 s on 16 vCPUs (AMD EPYC).", "PBEsol+U single point with band energies, 3 runs (56 atoms, 45 k-points, spin-polarised): from 51 s (bands at 14 k-points) to 2.6 min (bands at 70 k-points) on 16 vCPUs (AMD EPYC), summing to 5.2 min.", "PBEsol+U DFPT Γ-point phonons, permittivity and Born charges with their ground state, unfinished (56 atoms, 24 k-points, spin-polarised): 20 h on 32 vCPUs (AMD EPYC).", "Together these used 895 vCPU-hours."]}}